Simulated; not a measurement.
{"formula": "LaAl4", "space_group": "I4/mmm", "property": "vacancy", "of": {"defect": "Al vacancy", "site": ["Al", "4e", 0, 0, 0.3846], "charge": 0}, "method": {"name": "r²SCAN supercell, relaxed in a fixed cell", "program": "dft", "known_error": "In 25 pure metals the vacancy's energy was 0.3 eV from the measured one on average and up to 1.1 eV off; no alloy or metallic compound was checked, and of magnetic compounds only two oxides, whose O vacancies were 0.3 and 0.9 eV too high."}, "notes": ["It is in a supercell of 50 atoms that repeats every 9.8 Å.", "Its cell was run without spin, so no moment was looked for.", "An element's sites are numbered in the order in which the structure lists them."], "caution": "Some of these results are doubtful; see the notes after them.", "values": {"formation_energy_with_its_atom_put_in_its_element_eV": 0.43, "the_same_with_no_atom_moved_eV": 0.76, "element_as": "fcc Al (space group Fm-3m)", "change_of_net_moment_muB": null}, "structure": {"cell": {"a": 4.366, "c": 11.133}, "sites": [["La", "2a", 0, 0, 0], ["Al", "4d", 0, 0.5, 0.25], ["Al", "4e", 0, 0, 0.3846]], "relaxed_in": "r²SCAN", "starting_structure": "a calculated one from the Materials Project"}, "ground_state": {"method": "r²SCAN", "program": "dft", "energy_above_hull_meV_per_atom": 5, "magnetic_order": "none"}, "notes_on_the_results": {"notes": ["Of the sites that DFT relaxed, the cheapest is Al2.", "Relaxing moves the nearest atoms: 5 Al by 0.22 to 0.33 Å inwards.", "A learned potential (PET-OMat) gave DFT its first guesses, and found no other low minimum by pushing the atoms around this vacancy. From the undistorted crystal, DFT reached the same energy. Also relaxed: Al1, 0.25 eV higher (its largest move is Al's 0.79 Å and its shortest new contact is Al–Al at 3.13 Å). That comparison is only on the relaxation's coarser k-points.", "The crystal lies above a mixture that has elemental Al, so Al's chemical potential in it may be above the element's, which would raise the energy by as much."]}, "run_times": {"this_property": ["The learned potential PET-OMat, relaxations of a supercell with a vacancy (49 atoms, 2 defect positions): 34 s on 16 vCPUs (AMD EPYC).", "r²SCAN relaxation in a fixed cell, 5 runs (18 k-points): from 29 s (49 atoms, 5 steps) to 60 s (49 atoms, 9 steps) on 16 vCPUs (Intel Xeon), summing to 3.9 min.", "r²SCAN single point, 4 runs: from 13 s (5 atoms, 1,440 k-points) to 2.4 min (49 atoms, 144 k-points) on 16 vCPUs (Intel Xeon), summing to 3.4 min.", "r²SCAN single point (5 atoms, 180 k-points): 8 s on 4 vCPUs (Intel Xeon).", "Together these used 2.1 vCPU-hours.", "Its runs, timed or not, include those on the perfect crystal, but not any shared ones behind its element's energy."]}}